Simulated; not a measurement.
{"formula": "SrZn2MnF8", "space_group": "I-4", "property": "magnetic ordering temperature, exchange couplings and magnons", "method": {"name": "r²SCAN+U (U = 1.7 eV on Mn) fit to collinear orders' energies, with a classical Monte Carlo", "program": "The DFT code and UppASD 6.0.2", "known_error": "On oxides and fluorides with a U it was mostly too low, and came within a quarter of the measured ordering temperature for 7 of 9 in our first test but only 1 of 11 in a second, where it gave 0.1 to 2 times the measured one, and it was far too high for a ferromagnetic iodide."}, "notes": ["These values belong to the calculated collinear order, which may well not be the real one, and another order would have others.", "The couplings are from the energies of collinear orders, with the relaxed crystal held. 6 runs were made, in cells of up to 24 atoms. The k-meshes have 32 to 36 points.", "The model leaves out anisotropy, which can hold a collinear order against a small gain.", "The Curie–Weiss temperature is much rougher than an ordering temperature, and can have the wrong sign where couplings compete.", "A coupling's neighbours are the number of such pairs that an atom of its first site has, on average.", "With the same couplings, quantum spins S would have mean-field and Curie–Weiss temperatures (S + 1)/S times as large as these classical ones.", "With a U the couplings and magnons may still be too strong. Classical spins order too low, which can hide that in the temperature.", "The remaining notes are on the crystal's structure and ground state.", "In our tests on five chlorides and bromides, the gap in r²SCAN with a U was up to 1.5 eV too narrow. We have tested no fluoride, whose gap may be several eV too narrow.", "r²SCAN+U can choose the wrong magnetic order, or give one to a crystal that really has none."], "caution": "Some of these results are doubtful; see the notes after them.", "structure": {"cell": {"a": 5.276, "c": 11.105}, "sites": [["Sr", "2a", 0, 0, 0], ["Zn", "2b", 0, 0, 0.5], ["Zn", "2c", 0, 0.5, 0.25], ["Mn", "2d", 0, 0.5, 0.75], ["F", "8g", 0.1612, 0.2614, 0.5934], ["F", "8g", 0.1925, 0.7601, 0.1695]], "relaxed_in": "r²SCAN+U (U = 1.7 eV on Mn)", "starting_structure": "a calculated one from the Alexandria database"}, "values": {"curie_temperature_K": null, "mean_field_temperature_K": null, "curie_weiss_temperature_K": -0.45, "model_keeps_the_order": false, "magnon_bandwidth_meV": null, "mean_spins_with_what_they_induce_μB": {"Mn": 5.0}, "chief_couplings": [{"pair": "Mn–Mn", "distance_Å": 5.28, "neighbours": 4, "J_meV": 0.0}, {"pair": "Mn–Mn", "distance_Å": 6.69, "neighbours": 8, "J_meV": 0.0}, {"pair": "Mn–Mn", "distance_Å": 7.46, "neighbours": 4, "J_meV": -0.02}]}, "ground_state": {"method": "r²SCAN+U", "program": "dft", "energy_above_hull_meV_per_atom": 44, "magnetic_order": "ferromagnetic", "kind_of_order_is_decided_in_this_method": false}, "notes_on_the_results": {"notes": ["They are fitted to E = −Σ J e·e over pairs of unit vectors, so a positive J favours parallel spins. There are 3 couplings, out to 7.5 Å, which take in those of longer bonds. They have as many terms as there are energies, so nothing tests the fit. One of the orders lies 0.10 meV per spin below the calculated order.", "All of one atom's couplings add up to: Mn −0.12 meV.", "Cooled in UppASD, the model ends in a spiral with a period of about 10 Å, 0.10 meV per spin below this order. In that state the Mn–Mn pairs at 6.69 Å that are parallel in this order have a mean cosine of −0.06, and the Mn–Mn pairs at 7.46 Å that are parallel in this order have a mean cosine of −0.99.", "In a classical Monte Carlo (UppASD) the cooled state orders at 0.17 K, against 0.32 K in mean field. Since that state isn't the collinear order that was calculated, neither of its temperatures is given as a value.", "The remaining notes are on the crystal's structure and ground state.", "The magnetic order is undecided, since the lowest states are too close to rank with confidence.", "The gap depends on the order: in r²SCAN+U and on the same k-points, another state, with opposed spins and no net moment, has a gap that is 0.20 eV wider."]}, "run_times": {"this_property": ["r²SCAN+U single point, 4 runs (24 atoms, spin-polarised): from 14 s (32 k-points) to 15 s (36 k-points) on 16 vCPUs (AMD EPYC), summing to 58 s.", "r²SCAN+U single point, 2 runs (24 atoms, 36 k-points, spin-polarised): 23 to 30 s each on 4 vCPUs (AMD EPYC).", "UppASD, classical Heisenberg Monte Carlo temperature scan with the model's ground state (1 spin and 8 couplings per cell, supercells of some thousands of spins): 23 s on 16 vCPUs (Intel Xeon).", "Together these used 25 vCPU-minutes."]}}